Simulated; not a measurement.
{"formula": "FeV(PO4)2F2", "space_group": "P-1", "property": "refractive index and optical absorption", "method": {"name": "r²SCAN+U by independent particles, moved to HSE06's gap, without excitons, local fields, phonons or spin–orbit coupling", "program": "dft", "known_error": "We have no test on magnets, and in our tests on 54 other crystals with direct gaps over 1.2 eV, it missed the refractive index measured below the gap by 3% on average."}, "notes": ["In a magnet one shift for all transitions is crude, and those within an ion's own shell, which colour many such crystals, are missing.", "The onsets share the error of HSE06's gap. In our tests on 44 magnetic insulators of 3d metals, HSE06 missed the measured gap, mostly an edge of absorption, by 0.7 eV on average, and was usually too wide.", "The remaining notes are on the crystal's structure and ground state.", "In our tests on oxides, the gap in r²SCAN with a U missed measured ones by 0.5 eV on average, and was about as often too wide as too narrow.", "r²SCAN+U can choose the wrong magnetic order, or give one to a crystal that really has none."], "caution": "The crystal's structure or ground state is in some doubt; see the notes after the results.", "values": {"refractive_index_at_long_wavelengths": 2.11, "electronic_permittivity": 4.47, "refractive_index_at_589_nm": 2.39, "refractive_index_at_589_nm_by_polarisation": {"at 44° from b": 1.97, "at 49° from b": 2.42, "at 28° from a": 2.73}, "birefringence_at_long_wavelengths": 0.434, "birefringence_at_589_nm": 0.752, "abbe_number": null, "onset_of_direct_absorption_at_1_per_μm_eV": 2.47, "onset_above_band_gap_eV": 0.08, "onset_of_direct_absorption_at_10_per_μm_eV": 2.6, "direct_absorption_at_589_nm_per_μm": 0, "efficiency_of_an_ideal_solar_cell_0.5_μm_thick_by_direct_absorption_percent": 12.6}, "structure": {"cell": {"a": 5.028, "b": 5.189, "c": 7.253, "alpha": 109.95, "beta": 107.28, "gamma": 93.64}, "sites": [["Fe", "1a", 0, 0, 0], ["V", "1h", 0.5, 0.5, 0.5], ["P", "2i", 0.0827, 0.3745, 0.746], ["O", "2i", 0.1458, 0.1431, 0.824], ["O", "2i", 0.1624, 0.664, 0.9136], ["O", "2i", 0.2389, 0.6834, 0.3847], ["O", "2i", 0.2453, 0.3637, 0.5914], ["F", "2i", 0.3639, 0.1929, 0.2497]], "relaxed_in": "r²SCAN+U (U = 2.5 eV on Fe and 1 eV on V)", "starting_structure": "a calculated one from the Materials Project"}, "ground_state": {"method": "r²SCAN+U", "program": "dft", "energy_above_hull_meV_per_atom": 46, "magnetic_order": "antiferromagnetic"}, "notes_on_the_results": {"notes": ["Every transition is moved up by 0.92 eV, which makes the least direct gap 2.45 eV, as in HSE06. The band gap in HSE06 is 2.39 eV, and without phonons nothing is absorbed between the two.", "The transition across r²SCAN+U's least direct gap is weak: its Kane energy 2|p|²/m is 0.01 eV, as a mean over polarisations. No transition at that point up to 3.0 eV higher has a mean Kane energy of 1 eV.", "Some polarisation reaches 1 per μm at 2.46 eV, and at 2.54 eV all of them do, a spread of 0.08 eV. The first polarisation lies at 4° from a and the last at 52° from b, 86° apart.", "Up to 9 eV, the mean ε₂, smoothed by 0.1 eV, has peaks of 6.2 at 3.1 eV, 3.4 at 4.4 eV, 2.5 at 6.0 eV and 1.7 at 7.2 eV.", "The mean index rises by 0.5893 from 656 to 486 nm, for an Abbe number of 2.4, which doesn't count, since the crystal absorbs at or near those wavelengths.", "Sunlight (AM1.5G) offers 7.6 mA/cm² above the band gap of 2.39 eV, of which a film 500 nm thick on a mirror, with no reflection at its front, absorbs 6.6 by direct transitions. With only the radiative loss of a perfect absorber with that gap, a film's efficiency would be 12.6%.", "The remaining notes are on the crystal's structure and ground state.", "Started from a learned potential's guess instead, DFT relaxes the crystal into another form, with space group P-1 and 11.62 Å³ per atom, which is 5 meV per atom lower."]}, "run_times": {"this_property": ["HSE06 single point with band energies (28 atoms, 3×3×3 k-mesh, bands at 9 k-points, spin-polarised): 55 s on 16 vCPUs (AMD EPYC).", "r²SCAN+U single point with independent-particle optics (28 atoms, 140 k-points, 197 bands, k·p interpolation between the k-points, spin-polarised): 2.5 min on 16 vCPUs (AMD EPYC).", "r²SCAN+U single point with independent-particle optics (28 atoms, 140 k-points, 1 k-point for the optics, 59 empty bands, spin-polarised): 43 s on 16 vCPUs (AMD EPYC).", "Together these used 66 vCPU-minutes."]}}